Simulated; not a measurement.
{"formula": "AgPtIrO6", "space_group": "P-31c", "property": "Mössbauer parameters", "of": {"nucleus": "193Ir"}, "method": {"name": "r²SCAN", "program": "dft", "known_error": "These runs use the DFT code's usual PAW data, as the ground state did."}, "notes": ["The hyperfine field rests on the calculated magnetic order, leaves out its orbital and dipolar parts, which can be as large, and isn't given as a value. It has hardly been tested at this nucleus, and may be several times off.", "Spin–orbit coupling is left out, which can move the gradients at and beside Pt and Ir. In our tests it moved some heavy elements' by next to nothing, and Bi's in Bi₂Se₃ by over half.", "The gradients are those of the magnetic state, whose order, uneven filling of the orbitals or slight distortion can give a site a gradient or an asymmetry that the structure's symmetry forbids.", "The gradient at Ir depends on how its open d shell is filled, which spin–orbit coupling, left out here, can change. In our tests on four salts of Fe with nearly degenerate d orbitals, the splittings were mostly 1.6 to 3 times too large.", "The remaining notes are on the crystal's structure and ground state.", "Without a U, r²SCAN can turn an insulating oxide or halide with moments into a metal.", "The magnetic orders were compared without spin–orbit coupling, which is strong on Ir, and can change which is lowest.", "r²SCAN can give a metal moments that are too large, or that the real one lacks, and can choose the wrong order."], "caution": "The crystal's structure or ground state is in some doubt; see the notes after the results.", "values": {"sites": {"Ir": {"isomer_shift_mm_per_s": 0.58, "quadrupole_splitting_mm_per_s": 1.27, "Vzz_1e21_V_per_m2": 8.22, "asymmetry": 0.14, "Vzz_axis": "at 63° to its shortest bond (to O)", "contact_hyperfine_field_T": null}}}, "structure": {"cell": {"a": 5.219, "c": 9.214}, "sites": [["Ag", "2b", 0, 0, 0], ["Pt", "2c", "1/3", "2/3", 0.25], ["Ir", "2d", "2/3", "1/3", 0.25], ["O", "12i", 0.0076, 0.3733, 0.6358]], "relaxed_in": "r²SCAN", "starting_structure": "a calculated one from the Alexandria database"}, "ground_state": {"method": "r²SCAN", "program": "dft", "energy_above_hull_meV_per_atom": 62, "magnetic_order": "antiferromagnetic", "kind_of_order_is_decided_in_this_method": false}, "notes_on_the_results": {"notes": ["The parameters are for atoms at rest. Velocities are for the γ ray of 73 keV. The splitting has the sign of eQVzz, for the ground level's tabulated quadrupole moment Q of +751 mb (Stone, IAEA, INDC(NDS)-0833, 2021).", "At Ir the calculation gives a contact hyperfine field of size 46.4 T.", "By Löwdin's projections in the DFT code, Ir's d orbitals hold 6.66 electrons, and dxy + dx²−y² − (dxz + dyz)/2 − dz² is −0.01, with z along the axis of Vzz. These counts move charge from anions to cations, so they compare only between sites with like neighbours, and to about 0.03 electron. A positive imbalance makes Vzz more positive, but uneven p orbitals, which aren't counted, often outweigh it.", "The isomer shift is against Ir metal, from the density at the nucleus by a straight line that is fitted to the measured shifts of 7 sites. So few sites make the known error itself unsure, and five of them are complex ions, which we calculated in salts of our own choice.", "The remaining notes are on the crystal's structure and ground state.", "The magnetic order is undecided, since the lowest states are too close to rank with confidence.", "In its magnetic order, a distortion strains the crystal by up to 1.4% and shifts atoms by up to 0.03 Å, which is averaged out in the structure that is given."]}, "run_times": {"this_property": ["r²SCAN single point with electric field gradients (36 atoms, 224 k-points, spin-polarised): 81 s on 16 vCPUs (Intel Xeon).", "r²SCAN single point with electric field gradients on a coarser k-mesh as a check (36 atoms, 128 k-points, spin-polarised): 76 s on 16 vCPUs (Intel Xeon).", "r²SCAN single point (36 atoms, 300 k-points, spin-polarised): 2.5 min on 16 vCPUs (AMD EPYC).", "Together these used 83 vCPU-minutes."]}}